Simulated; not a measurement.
{"material": "A free film of monoclinic (P2₁/c) ZrO2 with (011) faces, 6 layers of cations thick, at its crystal's own lattice, bare", "series": ["A free film of monoclinic (P2₁/c) ZrO2 with (011) faces, at its crystal's own lattice, bare. What changes is the thickness.", "A free film of a compound in the phase monoclinic (P2₁/c) with (011) faces, 6 layers of cations thick, at its crystal's own lattice, bare. What changes is the compound.", "A free film of ZrO2 with faces that come from the fluorite cube's {110}, 6 layers of cations thick, at its crystal's own lattice, bare. What changes is the phase and its face."], "method": "Plane-wave PAW DFT in VASP 6.6.1, with static nuclei and a 600 eV cutoff, on a neutral periodic film of Zr12O24 with 14 Å of vacuum and a dipole correction. It was cut from the crystal's r²SCAN+rVV10 structure (indexed on a cell of 5.130, 5.234 and 5.291 Å at 90.0°, 99.1° and 90.0°), with a face of 5.130 × 7.442 Å at 83.5°. Energies are on a 3×1 k-mesh that is shifted off Γ. Levels are on a 2×2 one with Γ, which can miss a band's edge, and so are HSE06's energies, as differences from r²SCAN+rVV10's. One-shot HSE06 is HSE06's energy and levels on r²SCAN+rVV10's orbitals, without self-consistency. There is no vibrational energy, substrate or electrode. The learned potential PET-MAD, with an electrostatic term of ours, relaxed 237 arrangements of a face on 1 cut between the layers of cations, with the inside held, and then 10 whole films. It also relaxed 7 starts made from the forms that like films take at another thickness or strain, in a smaller cell or in a like compound. With steps from PET-MAD, r²SCAN+rVV10 relaxed 1 structure. No larger cell was searched, and no other phase unless this film or a like one fell into it. Every atom was free, with no symmetry. The other functionals' values are single points on that structure and on its crystal's. Quantum ESPRESSO's are from its version 7.5, on PseudoDojo's norm-conserving files at 90 Ry. By our own marks, a film keeps its phase if at most a twentieth of its middle layers' bonds break, as few are new, and as vectors they lie within 0.42 Å of the crystal's on average. A bond that moves by over 1.2 Å counts as broken.", "known_errors": ["r²SCAN+rVV10's bare surface energies, as means over Wulff shapes, against 17 measured on oxides, nearly all by calorimetry on powders: 28% off on average (our mark is 25%), and 7 are too large in size; the changes between them are 79% off (mark 50%), and 37 of 49 go the right way. This missed our marks. The measurements disagree too: monoclinic ZrO2 has 3.45 J/m² by its heat of solution (Radha et al., 2009), and 1.93 by that of adsorbing water (Drazin and Castro, 2015).", "r²SCAN+rVV10's shifts of the outer atoms, against 18 from diffraction on TiO2, Al2O3, MgO and ZnO: 64% off on average (our mark is 40%), and 12 are too large in size; 16 of 18 have the right sign. This missed our marks.", "The crystals' ionisation energies in HSE06, one-shot or self-consistent, against 9 from photoemission on oxides and GaN: 7% off on average (our mark is 10%), and 3 are too large in size; the changes between them are 71% off (mark 50%), and 24 of 27 go the right way. This missed our marks.", "A search with twice the effort, from another seed, found a lower form, by over 0.02 J/m², in 0 of 40 bare films that keep their phase. The largest gain was 0.00 J/m², or 0% of their mean surface energy.", "The records give the forms so found, but a film with no such start may have missed as much.", "In PBEsol, Quantum ESPRESSO's energies for each area differ from VASP's by 1.1% on average, in 82 of our bare films.", "On average over the 319 of our bare ZrO2 films that had both, one-shot HSE06 differs from self-consistent HSE06 by 0.2% in the energy for each area, +0.05 eV (+0.6%) in the ionisation energy and +0.12 eV (+2.4%) in the gap."], "thickness_at_the_crystal's_density_nm": 1.11, "r²SCAN+rVV10_phase": "Of the 50 bonds that its middle has as cut, it has broken 0, and it has made 0 new. As vectors they lie 0.09 Å from the crystal's. The coordination there is 6.8. So it keeps its phase.", "energies": {"about": "The film's energy over that of its crystal, for the area of its two faces, so it's their mean.", "surface_energy_J_per_m2": {"r²SCAN+rVV10": 1.795, "r²SCAN": 1.584, "PBEsol": 1.485, "LDA": 1.684, "one-shot HSE06": 1.481, "HSE06": 1.481, "PBEsol in Quantum ESPRESSO": 1.498, "spread_as_percent_of_the_main_value": 17}, "the_compound's_usual_phase": "monoclinic (P2₁/c)", "the_film's_energy_over_that_phase's_crystal_meV_per_cation": {"r²SCAN+rVV10": 708.4, "r²SCAN": 625.0, "PBEsol": 586.1, "LDA": 664.5, "one-shot HSE06": 584.5, "HSE06": 584.4}}, "r²SCAN+rVV10_stress": {"about": "The film's stress beyond its crystal's, as the mean of its two faces. It's positive where a face would shrink, and x is along the cell's first axis.", "surface_stress_N_per_m": {"xx": -1.45, "yy": 1.96, "xy": 0.26}}, "levels_eV": {"the_top's_vacuum_over_the_bottom's": {"r²SCAN+rVV10": 0.0, "r²SCAN": 0.0, "PBEsol": 0.0, "LDA": 0.0, "HSE06": 0.0}, "about_the_edges": "Against the vacuum beside each face. The film's own edges are its last filled and first empty levels, wherever in the film they lie. The crystal's edges are those of the bulk, placed by the mean potential at the middle layers' cations, so they leave out surface states and confinement.", "the_film's_own_edges": {"r²SCAN+rVV10": {"top": {"ionisation_energy": 6.29, "electron_affinity": 2.09}, "bottom": {"ionisation_energy": 6.29, "electron_affinity": 2.09}, "gap": 4.2}, "one-shot HSE06": {"top": {"ionisation_energy": 7.04, "electron_affinity": 1.66}, "bottom": {"ionisation_energy": 7.04, "electron_affinity": 1.66}, "gap": 5.38}, "HSE06": {"top": {"ionisation_energy": 6.97, "electron_affinity": 1.69}, "bottom": {"ionisation_energy": 6.97, "electron_affinity": 1.69}, "gap": 5.28}}, "the_crystal's_edges": {"r²SCAN+rVV10": {"top": {"ionisation_energy": 6.28, "electron_affinity": 2.13}, "bottom": {"ionisation_energy": 6.28, "electron_affinity": 2.13}, "gap": 4.15}, "one-shot HSE06": {"top": {"ionisation_energy": 7.0, "electron_affinity": 1.69}, "bottom": {"ionisation_energy": 7.0, "electron_affinity": 1.69}, "gap": 5.31}, "HSE06": {"top": {"ionisation_energy": 6.92, "electron_affinity": 1.7}, "bottom": {"ionisation_energy": 6.92, "electron_affinity": 1.7}, "gap": 5.22}}}, "r²SCAN+rVV10_structure": {"about": "Coordinations are Hoppe's effective ones, with their weighted bond lengths. An anion's charge is Bader's, with its hydrogens'. A face's anions are those down to 1.2 Å under its outer layer of cations.", "space_group_within_0.05_A": "P-1", "its_cut_leaves_two_like_faces": true, "the_crystal": {"coordination": 6.7, "bond_A": 2.143, "bader_charge_e": 2.67, "anions": ["4 O on 3 cations at 2.10 Å, -1.31 e", "4 O on 4 cations at 2.21 Å, -1.36 e"]}, "layers_of_cations_from_the_top": {"coordination": [5.2, 6.5, 6.8, 6.8, 6.4, 5.2], "bond_A": [2.077, 2.139, 2.143, 2.143, 2.139, 2.077], "bader_charge_e": [2.6, 2.66, 2.67, 2.67, 2.66, 2.6]}, "spacings_between_them_A": [1.273, 2.295, 1.46, 2.295, 1.273], "their_changes_from_the_crystal's_percent": [-18.0, 6.9, -5.9, 6.9, -17.9], "each_face's_anions_and_any_foreign_ones_inside": {"top": ["1 O on 2 cations at 1.98 Å, -1.21 e", "4 O on 3 cations at 2.13 Å, -1.33 e"], "bottom": ["1 O on 2 cations at 1.98 Å, -1.21 e", "4 O on 3 cations at 2.13 Å, -1.33 e"]}, "cell_A": [[5.13, 0.0, 0.0], [0.84, 7.395, 0.0], [0.0, 0.0, 23.7]], "fractional_positions": {"O": "0.3433 0.9957 0.7054; 0.9168 0.6301 0.6999; 0.8375 0.1525 0.6936; 0.3305 0.3586 0.6639; 0.4916 0.6698 0.6511; 0.0019 0.8715 0.6177; 0.8925 0.3856 0.6113; 0.5299 0.0140 0.6051; 0.4047 0.4981 0.5509; 0.0366 0.1288 0.5436; 0.9346 0.6448 0.5382; 0.4316 0.8458 0.5030; 0.5841 0.1655 0.4970; 0.0811 0.3665 0.4618; 0.9791 0.8825 0.4564; 0.6110 0.5132 0.4491; 0.4858 0.9973 0.3949; 0.1232 0.6257 0.3887; 0.0138 0.1398 0.3823; 0.5241 0.3415 0.3489; 0.6852 0.6527 0.3362; 0.1782 0.8588 0.3064; 0.0989 0.3812 0.3001; 0.6724 0.0156 0.2946", "Zr": "0.6942 0.4220 0.6828; 0.6857 0.8909 0.6799; 0.1720 0.1238 0.6370; 0.1604 0.5983 0.6183; 0.7705 0.9238 0.5378; 0.7683 0.3789 0.5239; 0.2474 0.6324 0.4762; 0.2452 0.0875 0.4622; 0.8553 0.4130 0.3817; 0.8437 0.8876 0.3630; 0.3300 0.1204 0.3201; 0.3215 0.5893 0.3172"}}, "run_times": ["a search of the faces with the learned potential PET-MAD, 2 runs (36 atoms): 101 to 170 s each on 16 vCPUs (Intel Xeon).", "relaxations with the learned potential PET-MAD, 2 runs (36 atoms): 32 to 36 s each on 8 vCPUs (AMD EPYC, Intel Xeon).", "a film's PBEsol single point in Quantum ESPRESSO (36 atoms): 321 s on 16 vCPUs (AMD EPYC).", "a crystal's PBEsol single point in Quantum ESPRESSO (12 atoms): 91 s on 8 vCPUs (AMD EPYC)."]}